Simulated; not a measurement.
{"formula": "Na6NiO4", "space_group": "Cc", "property": "effective masses", "method": {"name": "r²SCAN+U without spin–orbit coupling or phonons, as the bare bands' conductivity masses, averaged over each edge's carriers at 300 K", "program": "The DFT code and BoltzTraP2 26.3.1"}, "notes": ["A carrier's mass is the harmonic mean over directions.", "The distance to the next band is the least at one k-point, among the states within 0.1 eV of the edge.", "A density-of-states mass is that of one band with both spins which would hold as many carriers.", "The moments are held in their order, which a real crystal may have lost at 300 K. Another order, even of nearly the same energy, can halve or double a heavy mass.", "These masses can depend strongly on the U, and with the same U two codes differed by a quarter in one of our tests. Real carriers in such a crystal may hop as small polarons, which are left out.", "The remaining notes are on the crystal's structure and ground state.", "In our tests on oxides of divalent Mn or Ni, the gap in r²SCAN with a U was mostly too narrow, by up to 1.8 eV.", "r²SCAN+U can choose the wrong magnetic order, or give one to a crystal that really has none.", "With a U, an order of the d orbitals can distort a crystal far more than it really does."], "caution": "Some of these results are doubtful; see the notes after them.", "structure": {"cell": {"a": 7.527, "b": 13.072, "c": 5.803, "beta": 90.01}, "sites": [["Na", "4a", 0, 0.0374, 0], ["Na", "4a", 0.0007, 0.3568, 0.3282], ["Na", "4a", 0.2023, 0.2342, 0.0007], ["Na", "4a", 0.2136, 0.4284, 0.827], ["Na", "4a", 0.289, 0.0714, 0.3288], ["Na", "4a", 0.3074, 0.2693, 0.4929], ["Ni", "4a", 0.0063, 0.1654, 0.6092], ["O", "4a", 0.2208, 0.0918, 0.7205], ["O", "4a", 0.2841, 0.4045, 0.2152], ["O", "4a", 0.497, 0.1896, 0.2157], ["O", "4a", 0.4973, 0.3315, 0.7693]], "relaxed_in": "r²SCAN+U (U = 2.4 eV on Ni)", "starting_structure": "a calculated one from the Materials Project"}, "values": {"electron_mass_mₑ": 0.36, "electron_masses_by_direction_mₑ": {"at 7° from the normal to the bc plane": 0.34, "along b": 0.35, "at 7° from c": 0.4}, "electron_density_of_states_mass_mₑ": 0.23, "effective_density_of_conduction_states_at_300_K_per_cm3": 2.7e+18, "conduction_bottom_at": "Γ", "distance_to_the_next_conduction_band_of_its_spin_eV": 1.05, "distance_to_the_conduction_bottom_of_the_other_spin_eV": 0.09, "hole_mass_mₑ": 7.9, "hole_masses_by_direction_mₑ": {"at 14° from the normal to the bc plane": 3.6, "along b": 15, "at 14° from c": 32}, "hole_density_of_states_mass_mₑ": 7.0, "effective_density_of_valence_states_at_300_K_per_cm3": 4.7e+20, "valence_top_at": "Γ", "distance_to_the_next_valence_band_of_its_spin_eV": 0.0, "distance_to_the_valence_top_of_the_other_spin_eV": 0.37}, "ground_state": {"method": "r²SCAN+U", "program": "dft", "energy_above_hull_meV_per_atom": 22, "magnetic_order": "ferromagnetic", "kind_of_order_is_decided_in_this_method": false}, "notes_on_the_results": {"notes": ["The remaining notes are on the crystal's structure and ground state.", "The crystal's relaxation began in space group P6_3mc with 22 atoms in the primitive cell, and didn't keep that symmetry.", "The magnetic order is undecided, since the lowest states are too close to rank with confidence.", "The gap depends on the order: in r²SCAN+U and on the same k-points, another state, with opposed spins and no net moment, has a gap that is 0.06 eV wider."], "on_the_method": {"known_error": "We have no test on magnets or on bands as narrow as its holes', whose masses depend strongly on the functional and the U, and whose real carriers often hop as small polarons."}}, "run_times": {"this_property": ["r²SCAN+U single point with band energies, 7 runs (22 atoms, 160 k-points, spin-polarised): from 32 s (bands at 1 k-point) to 2.4 min (bands at 320 k-points) on 16 vCPUs (Intel Xeon), summing to 11 min.", "BoltzTraP2, band interpolation and Boltzmann transport (22 atoms, 6 bands, 628 irreducible k-points): 23 s on 4 vCPUs (Intel Xeon).", "Together these used 3.0 vCPU-hours."]}}